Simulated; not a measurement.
{"formula": "PbTe", "space_group": "Cm", "property": "refractive index and optical absorption", "method": {"name": "r²SCAN with spin–orbit coupling, by independent particles, with the shift that would give HSE06's gap without the coupling, and without excitons, local fields or phonons", "program": "dft", "known_error": "In our tests it missed 15 measured gaps of compounds of Tl, Pb or Bi by 0.4 eV on average, mostly too low, and eight refractive indices were 4% too high."}, "notes": ["Each transition is smeared by 0.1 eV, which limits how well an onset is placed.", "The remaining notes are on the crystal's structure and ground state.", "The ground state's two gaps alone don't show whether spin–orbit coupling has inverted the bands.", "Without spin–orbit coupling, the gap in r²SCAN+rVV10 of a compound of Pb, Bi or Po can be far wider than the real one, as it is in PbTe and Bi₂Te₃.", "With spin–orbit coupling a gap in r²SCAN+rVV10 is usually too narrow, unless the bands are inverted, so it needn't be nearer the real one than the gap without."], "caution": "Some of these results are doubtful; see the notes after them.", "structure": {"cell": {"a": 12.404, "b": 4.483, "c": 8.484, "beta": 116.44}, "sites": [["Pb", "2a", 0, 0, 0], ["Pb", "2a", 0.147, 0, 0.6506], ["Pb", "2a", 0.329, 0, 0.2891], ["Te", "2a", 0.4088, 0, 0.7229], ["Te", "2a", 0.5953, 0, 0.3709], ["Te", "2a", 0.7612, 0, 0.0103]], "relaxed_in": "r²SCAN+rVV10", "starting_structure": "a calculated one from the Alexandria database"}, "values": {"refractive_index_at_long_wavelengths": 4.19, "electronic_permittivity": 17.5, "refractive_index_at_589_nm": 4.78, "refractive_index_at_589_nm_by_polarisation": {"along b": 4.6, "at 31° from a": 4.67, "at 58° from c": 5.04}, "birefringence_at_long_wavelengths": 0.501, "birefringence_at_589_nm": 0.44, "abbe_number": null, "onset_of_direct_absorption_at_1_per_μm_eV": 0.82, "onset_above_band_gap_eV": 0.21, "onset_of_direct_absorption_at_10_per_μm_eV": 1.35, "direct_absorption_at_589_nm_per_μm": 42, "efficiency_of_an_ideal_solar_cell_0.5_μm_thick_by_direct_absorption_percent": 16.9}, "measured": ["Measured on PbTe (Fm-3m): electronic permittivity 32.8.", "Measured on PbTe (Fm-3m): electronic permittivity 33 (300 K).", "Measured on PbTe (Fm-3m): refractive index 5.63 (high-frequency optical limit).", "Measured on PbTe (Fm-3m): refractive index 5.64.", "Measured on PbTe (Fm-3m): refractive index 5.5 (infrared).", "Measured on PbTe (Fm-3m): refractive index 5.48 (at 18520 nm)."], "ground_state": {"method": "r²SCAN+rVV10", "program": "dft", "energy_above_hull_meV_per_atom": 85, "magnetic_order": "none"}, "notes_on_the_results": {"notes": ["Every transition is moved up by 0.14 eV, which without the coupling would make the least direct gap 1.25 eV, as in HSE06. The coupling narrows r²SCAN's least direct gap by 0.50 eV, to 0.61 eV, which the shift makes 0.75 eV. It narrows r²SCAN's band gap by 0.45 eV, and the same change turns the 1.06 eV in HSE06 into 0.61 eV.", "Some polarisation reaches 1 per μm at 0.80 eV, and at 0.98 eV all of them do, a spread of 0.18 eV. The first polarisation lies perpendicular to the ab plane and the last along a, 86° apart.", "Up to 8 eV, the mean ε₂, smoothed by 0.1 eV, has a peak of 24 at 2.5 eV.", "Light of 589 nm lies above the direct gap, so the index there is the real part of a complex one, which we haven't tested and which can change fast with the wavelength. The mean index doesn't rise from 656 nm to 486, where it is 4.88 and 4.25, so it has no Abbe number.", "Sunlight (AM1.5G) offers 61.9 mA/cm² above the band gap of 0.61 eV, of which a film 500 nm thick on a mirror, with no reflection at its front, absorbs 54.4 by direct transitions. With only the radiative loss of a perfect absorber with that gap, a film's efficiency would be 16.9%.", "Without the coupling, by the same functional and shift, absorption would reach 1 per μm at 1.39 eV, which is 0.33 eV above its band gap of 1.06 eV; the spread between polarisations would be 0.32 eV; at 589 nm the absorption would be 21 per μm and the index 5.61; a film's efficiency would be 22.7%.", "The coupling could be strong enough here to have inverted the bands, which this crystal's symmetry wouldn't show. If it has, this isn't an ordinary insulator's spectrum.", "The remaining notes are on the crystal's structure and ground state.", "The crystal lies 85 meV per atom above another structure of this formula, a measured one (COD 9011358) in space group Fm-3m."]}, "run_times": {"this_property": ["r²SCAN single point, 2 runs (6 atoms): 9 s (50 k-points) and 18 s (200 k-points) on 4 vCPUs (Intel Xeon).", "r²SCAN single point with band energies, 4 runs (6 atoms, 50 k-points): from 11 s (bands at 26 k-points) to 36 s (bands at 68 k-points) on 4 vCPUs (Intel Xeon), summing to 1.7 min.", "HSE06 single point with band energies (6 atoms, 72 k-points, bands at 12 k-points): 27 s on 16 vCPUs (Intel Xeon).", "r²SCAN+SOC single point with band energies (6 atoms, 50 k-points, with a search for the band edges over many further k-points): 15 s on 16 vCPUs (Intel Xeon).", "r²SCAN+SOC ground state and band symmetries (6 atoms, 6×6×6 k-mesh): 1.7 min on 16 vCPUs (Intel Xeon).", "r²SCAN+SOC single point with independent-particle optics (6 atoms, 240 k-points, 1,920-point k-mesh for the optics, 164 bands): 12 min on 16 vCPUs (Intel Xeon).", "r²SCAN single point with independent-particle optics (6 atoms, 240 k-points, 1,920-point k-mesh for the optics, 82 bands): 58 s on 16 vCPUs (AMD EPYC).", "r²SCAN single point with independent-particle optics (6 atoms, 100 k-points, 82 bands, k·p interpolation between the k-points): 54 s on 4 vCPUs (Intel Xeon).", "Together these used 4.2 vCPU-hours."]}}